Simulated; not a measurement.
{"formula": "Sr2PdZn5", "space_group": "Cmcm", "property": "optical response and colour of a metal", "method": {"name": "r²SCAN", "program": "dft", "known_error": "In our tests on 21 metals, its reflectance near 633 nm missed the measured one by 4 percentage points in the median, but by 19 to 28 in copper, TiN and AuAl₂, and in an earlier test by 38 in VN."}, "notes": ["The spectrum is that of independent particles, without local fields or spin–orbit coupling. The free electrons' damping isn't calculated, but taken as 0.1 eV. The transitions between bands are smeared by 0.1 eV, and their lifetimes, which would smooth peaks and dips, are left out.", "A reflectance is a flat surface's at normal incidence, and the colour is that of its mirror reflection in daylight. They and ε are means over polarisations. The film is free-standing and has that mean ε, and the sunlight is AM1.5G. The sphere is far smaller than the wavelength, and a value for a range is a mean over photon energy.", "The lowest plasmon is taken as the first energy at which ε₁ rises through zero with an ε₂ under 2, or under 5 if that zero is sharp. The strongest peak of energy loss can lie far higher. Over 8 eV ε₁ often grazes zero, so the plasmon can be many eV wide, and another zero could have counted. Its energy hasn't been tested against measurement."], "values": {"unscreened_plasma_energy_of_free_electrons_eV": 3.6, "least_unscreened_plasma_energy_over_polarisations_eV": 3.17, "polarisation_of_plasmon_and_onset": "along c", "lowest_plasmon_eV": 10.37, "interband_onset_eV": null, "reflectance_percent": {"450 nm": 66, "550 nm": 69, "633 nm": 70, "650 nm": 70}, "permittivity_at_633_nm": {"ε1": -13, "ε2": 17}, "interband_ε2": {"0.5 eV": 98, "0.75 eV": 69, "1 eV": 52, "1.25 eV": 37, "1.5 eV": 26, "2 eV": 16, "3 eV": 7.1, "5 eV": 3.4}, "plasmonic_quality_−ε1/ε2_at_633_nm": 0.76, "colour_CIELAB": {"L*": 87, "a*": -1, "b*": 3, "C*": 3}, "sunlight_absorbed_by_an_opaque_piece_percent": 29, "daylight_through_a_10_nm_film_percent": 27, "width_of_hyperbolic_range_eV": 0.0, "absorption_of_a_small_sphere_in_water_um2_per_um3": {"400 to 700 nm": 20, "700 to 1350 nm": 3.7}, "mean_interband_ε2_from_800_to_2500_nm": 54}, "structure": {"cell": {"a": 4.5, "b": 16.44, "c": 9.14}, "sites": [["Sr", "4a", 0, 0, 0], ["Sr", "4c", 0, 0.1969, 0.25], ["Pd", "4c", 0, 0.5617, 0.25], ["Zn", "4c", 0, 0.404, 0.25], ["Zn", "8f", 0, 0.1853, 0.6126], ["Zn", "8f", 0, 0.3455, 0.5148]], "relaxed_in": "r²SCAN", "starting_structure": "a calculated one from the Alexandria database"}, "ground_state": {"method": "r²SCAN", "program": "dft", "energy_above_hull_meV_per_atom": 50, "magnetic_order": "none"}, "notes_on_the_results": {"notes": ["The free electrons' plasma energy is 3.60 eV (3.5 along a, 3.2 along b and 4.1 along c). The plasmon is given for light polarised along c, where the crystal conducts best. With the transitions between bands, the lowest plasmon lies at 10.37 eV, where that polarisation's ε₁ rises through zero and ε₂, with the free electrons' part, is 0.81.", "For light polarised along c, the ε₂ of the transitions between bands is already over 1 at 0.3 eV, the lowest energy that is looked at, so no onset is given. A clear window, in which it stays under 1 just above the plasmon, is looked for only where the plasmon lies under 5 eV.", "At 633 nm, by axis, ε is −7.1 + 21i along a, −12 + 16i along b and −19 + 12i along c. Depending on the polarisation, it reflects 62% along a, 68% along b and 79% along c, a contrast of 17 points.", "The absorption of a small sphere of it in water has no strong, clear peak between 0.5 and 5 eV, but rises to 136 μm² per μm³ by 5 eV. The sphere's plasmon needs ε₁ near −3.5 and a small ε₂."]}, "run_times": {"this_property": ["r²SCAN single point with independent-particle optics (16 atoms, 192 k-points, 96-point k-mesh for the optics, 226 bands, k·p interpolation between the k-points): 77 s on 16 vCPUs (AMD EPYC)."]}}